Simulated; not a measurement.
{"formula": "Sr3GaBi", "space_group": "C2/m", "property": "band gap", "method": {"name": "HSE06, without phonons or spin–orbit coupling, but for the values that name the coupling", "program": "dft", "known_error": "In our tests HSE06 closed several narrow gaps, of up to 0.3 eV, and an optical one of 0.75 eV. A zero can also be false where the real crystal has a lower symmetry."}, "structure": {"cell": {"a": 17.543, "b": 4.543, "c": 9.327, "beta": 95.09}, "sites": [["Sr", "4i", 0.0499, 0, 0.1752], ["Sr", "4i", 0.2417, 0, 0.8129], ["Sr", "4i", 0.3922, 0, 0.4365], ["Ga", "4i", 0.213, 0, 0.4385], ["Bi", "4i", 0.3919, 0, 0.0764]], "relaxed_in": "r²SCAN+rVV10", "starting_structure": "a calculated one from the Alexandria database"}, "values": {"band_gap_eV": 0.0, "band_gap_with_spin_orbit_eV": 0.0}, "ground_state": {"method": "r²SCAN+rVV10", "program": "dft", "energy_above_hull_meV_per_atom": 116, "band_gap_eV": 0.0, "band_gap_with_spin_orbit_eV": 0.0, "magnetic_order": "none"}, "notes_on_the_results": {"notes": ["When HSE06 is made self-consistent with spin–orbit coupling, there is still no gap."]}, "run_times": {"this_property": ["HSE06 single point with band energies (10 atoms, 48 k-points, bands at 8 k-points): 38 s on 32 vCPUs (Intel Xeon).", "r²SCAN+SOC single point with band energies (10 atoms, 80 k-points, with a search for the band edges over many further k-points): 12 s on 16 vCPUs (AMD EPYC).", "HSE06+SOC single point with band energies (10 atoms, 48 k-points, bands at 3 k-points): 4.0 min on 32 vCPUs (Intel Xeon).", "r²SCAN single point (10 atoms, 24 k-points): 11 s on 4 vCPUs (Intel Xeon).", "r²SCAN single point (10 atoms, 270 k-points): 7 s on 16 vCPUs (AMD EPYC).", "r²SCAN single point with band energies (10 atoms, 144 k-points, bands at 196 k-points): 26 s on 16 vCPUs (Intel Xeon).", "Together these used 2.7 vCPU-hours."]}}